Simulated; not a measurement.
{"material": "amorphous Si₅₇B₂₃La₂₀ oxide", "nominal_atomic_percent": {"B": 8.26, "La": 7.18, "O": 64.09, "Si": 20.47}, "how_its_cells_were_made": "The learned potential PET-MAD-S 1.6 cooled 6 melts of about 103 atoms (starting temperature 3800 to 4400 K) at 100 to 120 K/ps, with its pressure corrected to DFT's, to 45% of their starting temperature, and then to 300 K in a few ps. VASP, in r²SCAN+rVV10 without spin, then relaxed each glass's atoms and volume at 0 K. Springs kept the hot anions from pairing. So fast a quench leaves more disorder than a real glass has, and the composition may really crystallise or unmix.", "cell": "Number 6 of 6. One cell's values scatter about the glass's.", "atoms_in_the_cell": {"B": 8, "La": 8, "O": 66, "Si": 21}, "structure": {"method": "A learned potential's quench, last relaxed in r²SCAN+rVV10 by our DFT code.", "cubic_cell_side_angstrom": 11.249, "positions_angstrom": {"B": [[9.63, 4.89, 2.25], [2.99, 8.88, 11.02], [1.98, 1.94, 8.56], [7.28, 2.82, 8.05], [4.36, 9.63, 4.32], [1.62, 1.64, 1.56], [3.08, 11.0, 0.88], [7.96, 7.69, 5.23]], "La": [[7.11, 1.84, 0.38], [10.34, 5.73, 7.05], [4.87, 1.38, 6.4], [3.25, 7.66, 8.41], [9.96, 1.48, 8.98], [7.22, 10.37, 3.39], [1.15, 9.19, 2.49], [5.79, 4.67, 9.63]], "O": [[10.53, 7.53, 3.52], [5.79, 9.65, 9.87], [7.9, 7.76, 3.81], [0.06, 0.18, 10.22], [2.57, 4.21, 3.57], [4.94, 2.65, 10.57], [0.8, 1.72, 8.07], [2.51, 4.7, 6.2], [2.97, 2.72, 7.84], [1.17, 4.57, 8.47], [0.42, 9.21, 0.48], [7.37, 10.5, 1.03], [7.34, 0.58, 9.62], [3.12, 5.03, 1.08], [3.13, 9.63, 0.99], [1.24, 5.71, 10.86], [5.99, 3.13, 7.75], [5.95, 2.49, 4.85], [10.25, 5.58, 9.3], [4.05, 0.45, 0.28], [4.86, 3.66, 2.38], [10.56, 4.87, 3.3], [0.65, 10.63, 4.73], [2.96, 9.6, 4.51], [1.79, 9.77, 6.96], [9.34, 10.36, 4.24], [7.13, 1.47, 2.72], [7.99, 1.97, 7.14], [2.66, 2.49, 1.61], [7.22, 8.77, 5.72], [9.38, 1.73, 0.08], [8.62, 2.51, 4.57], [2.8, 7.52, 11.11], [6.36, 10.56, 7.45], [3.91, 6.29, 4.55], [2.46, 1.6, 9.82], [7.21, 4.16, 3.16], [0.82, 7.42, 7.23], [2.79, 0.72, 5.77], [4.94, 8.57, 3.6], [10.44, 9.59, 6.62], [7.45, 8.06, 11.03], [6.6, 4.49, 0.61], [11.2, 3.41, 10.56], [5.34, 7.03, 9.74], [7.87, 3.27, 9.18], [0.16, 9.09, 9.05], [3.03, 7.28, 2.29], [5.15, 10.66, 4.65], [1.23, 6.19, 4.56], [10.05, 0.88, 6.11], [10.04, 3.49, 6.65], [0.33, 2.03, 1.58], [8.63, 6.78, 5.89], [9.37, 9.74, 10.56], [8.93, 6.04, 2.01], [0.85, 6.52, 1.87], [9.58, 3.85, 1.41], [4.74, 0.6, 8.95], [7.21, 8.2, 8.31], [5.56, 6.23, 2.47], [1.97, 0.28, 1.55], [3.7, 5.25, 8.47], [3.03, 9.45, 9.84], [9.04, 8.71, 1.73], [4.86, 8.41, 6.99]], "Si": [[9.06, 7.48, 2.75], [2.18, 6.35, 0.84], [4.01, 1.41, 10.19], [6.37, 8.92, 7.09], [10.47, 2.74, 0.62], [8.28, 9.32, 0.4], [4.37, 7.09, 3.18], [3.3, 3.85, 2.16], [2.09, 10.59, 5.57], [6.14, 10.98, 9.03], [6.45, 8.17, 9.77], [2.62, 4.31, 7.77], [11.01, 9.89, 10.42], [10.35, 10.69, 5.4], [7.16, 2.66, 3.84], [2.62, 5.33, 4.74], [6.1, 4.72, 2.1], [9.19, 2.29, 6.04], [0.43, 8.96, 7.47], [0.31, 4.89, 9.87], [0.23, 6.19, 3.31]]}}, "density": {"method": "The volume that VASP's r²SCAN+rVV10 gave after the learned potential's quench.", "known_error": "It was 4% from the measured density (root mean square) in 45 oxide glasses and dense films.", "g_per_cm3": 3.32}, "thermal_conductivity": {"method": "Calculated by the harmonic theory of Allen and Feldman, in r²SCAN+rVV10 without spin, by our plane-wave PAW DFT code. That relaxed the cell's atoms again at its volume, to 0.003 eV/Å, and found its force constants by perturbation theory, at 500 eV and Γ. They were interpolated to 4×4×4 wavevectors, with the long-ranged forces of the Born charges. A mode's diffusivity sums its couplings to the others by the heat flux, and we gave that sum's delta function a Gaussian's standard deviation of 1.4 meV, which is four spacings of the lower half of the modes. The modes have Bose–Einstein statistics, and the structure is frozen at every temperature. Anharmonicity, the long free paths of sound waves, any electrons' heat and a film's interfaces are left out.", "known_error": "It usually reads low, and it failed its check on films. For about 55 bulk oxide glasses at room temperature, it gave a median 0.8 of the measured value, and 0.65 to 1.1 for eight in ten. About a quarter of those were measured as diffusivities, which we multiplied by our own heat capacities. For 19 oxide and nitride films the median was 0.8 too, but that range was 0.5 to 1.6, and it predicted the changes between one laboratory's films no better than assuming none. In–Zn and In–Ga–Zn oxides read 0.45 to 0.75, and no oxide of Hf or Zr could be checked. Other temperatures are nearly unchecked, and the cold values can be much lower still, as Si₃N₄'s was at 100 K.", "at_300_k_w_per_m_k": 0.634, "along_x_y_and_z_at_300_k_w_per_m_k": [0.551, 0.639, 0.712], "by_temperature_w_per_m_k": {"100 K": 0.344, "150 K": 0.454, "200 K": 0.532, "250 K": 0.589, "300 K": 0.634, "400 K": 0.698, "500 K": 0.739, "600 K": 0.766}}, "dielectric_response": {"method": "Perturbation theory in r²SCAN+rVV10 by our DFT code, on a shifted 2×2×2 mesh, with the ions' part from the harmonic modes at Γ. One soft mode can dominate that part in a cell.", "known_error": "These weren't themselves checked against measurements. In 356 oxide cells both constants were a median 2% above those of a method in VASP, whose static constant erred by about 25% against measured oxides. That one was 1.6 to 1.8 times too high for five of nine films with much La or Zr, and only 0.4 to 0.6 of the four highest measured constants, those of Nb₂O₅, SrTa₂O₆, LaLuO₃ and a bismuth borate.", "electronic_dielectric_constant": 2.66, "static_dielectric_constant": 7.68, "mean_born_charges_e": {"B": 2.22, "La": 3.91, "O": -1.79, "Si": 3.29}}, "run_times": ["r²SCAN+rVV10 relaxation, perturbation theory with a field and Allen–Feldman sums in our DFT code (103 atoms): 475 s on 16 vCPUs (AMD EPYC)."]}